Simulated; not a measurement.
{"formula": "TmPt2", "space_group": "Fd-3m", "property": "relaxed structure and ground state", "method": {"name": "BEEF-vdW", "program": "VASP 6.6.1", "in_general": "The crystal is relaxed with density functional theory in VASP, a plane-wave PAW code, using BEEF-vdW, a nonlocal van der Waals functional that was trained on molecules, solids and surfaces, with spin. DFT starts from a learned potential's guess (PET-MAD or PET-OMat) where that lies near the starting structure, and from the starting structure too where the guess goes far. A few collinear magnetic orders are tried wherever a moment survives, and the relaxation keeps the starting symmetry unless such an order lowers it. All this is at 0 K, for perfectly ordered crystals, without zero-point energy, spin–orbit coupling or a Hubbard U. VASP gives the energies, forces and stresses, and our own optimiser moves the atoms and the cell, with the stress corrected for the finite cutoff.", "caveats": ["Holding 4f in the core can leave false steps in formation energy against La and Lu, which keep it in the valence. We haven't measured them in BEEF-vdW. A frozen 4f shell overstates the lanthanides' contraction. In our r²SCAN tests against measured cells, insulators' volumes were typically 2% too large with Pr or Nd and 1 to 2% too small with Dy to Tm, against 0.5% too large with Y, La or Lu.", "Our PAW files hold the 4f electrons of Tm in the core, as those of a trivalent ion, so its 4f moments and levels are left out unless a method treats that shell by name."]}, "notes": ["Tm is calculated as trivalent, with its 4f electrons held in the core, so their moment and levels are left out.", "Holding 4f in the core can leave false steps in formation energy against La and Lu, which keep it in the valence. We haven't measured them in BEEF-vdW. A frozen 4f shell overstates the lanthanides' contraction. In our r²SCAN tests against measured cells, insulators' volumes were typically 2% too large with Pr or Nd and 1 to 2% too small with Dy to Tm, against 0.5% too large with Y, La or Lu."], "values": {"volume_Å3_per_atom": 18.88, "density_g_per_cm3": 16.39, "formation_energy_eV_per_atom": -1.069, "band_gap_eV": 0.0, "magnetic_order_without_4f_moments": "none"}, "structure": {"origin_choice": 2, "cell": {"a": 7.68}, "sites": [["Tm", "8a", 0.125, 0.125, 0.125], ["Pt", "16d", 0.5, 0.5, 0.5]], "relaxed_in": "BEEF-vdW", "starting_structure": "a measured one from the Crystallography Open Database", "before_relaxation": {"space_group": "Fd-3m", "origin_choice": 2, "cell": {"a": 7.556}, "sites": [["Tm", "8a", 0.125, 0.125, 0.125], ["Pt", "16d", 0.5, 0.5, 0.5]]}}, "measured": ["Measured at an unlisted temperature: a = 7.556 Å (Moriarty et al., Acta Crystallographica 21, 840, 1966; COD 2310232). The relaxed volume is 5.0% larger."], "notes_on_the_results": {"notes": ["Relaxed TmPt₂: space group Fd-3m, 6 atoms in the primitive cell, 18.88 Å³ per atom, 16.39 g/cm³", "Neighbours: Tm has 12 Pt at 3.18 Å and 4 Tm at 3.33 Å. Pt has 6 Pt at 2.72 Å and 6 Tm at 3.18 Å [icosahedron].", "Formation energy: −1.069 eV per atom, from hcp Tm (space group P6_3/mmc) and fcc Pt (space group Fm-3m, ferromagnetic in BEEF-vdW, unlike the real metal).", "Magnetism: no moments. No lower state came from starting with parallel spins. Tm's 4f moment is left out, since its 4f electrons are held in the core.", "Band gap (BEEF-vdW): none, so it is a metal. The density of states at the Fermi level, averaged over about 0.1 eV, is 0.64 per eV per atom."]}, "run_times": {"this_calculation": ["VASP, BEEF-vdW single point, 4 runs (6 atoms): from 20 s (6×6×6 k-mesh, light settings) to 40 s (432 k-points) on 16 vCPUs, summing to 2.0 min.", "The learned potential PET-OMat, finite-difference Hessian to precondition DFT's relaxation (6 atoms): 11 s on 4 vCPUs (AMD EPYC).", "VASP, BEEF-vdW relaxation (6 atoms, 6×6×6 k-mesh, 3 steps): 85 s on 16 vCPUs (AMD EPYC).", "VASP, BEEF-vdW single point with band energies (6 atoms, 7×7×7 k-mesh, bands at 45 k-points): 50 s on 16 vCPUs (AMD EPYC).", "Together these used 69 vCPU-minutes."]}}